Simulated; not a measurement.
{"formula": "Cs2KLuF6", "space_group": "I4/m", "property": "effective masses", "method": {"name": "r²SCAN without spin–orbit coupling or phonons, as the bare bands' conductivity masses, averaged over each edge's carriers at 300 K", "program": "The DFT code and BoltzTraP2 26.3.1", "known_error": "We have no test on bands as narrow as its holes', whose masses depend strongly on the functional, and whose real carriers often hop as small polarons, while in our tests the electrons' masses of 12 semiconductors were 8% off HSE06's."}, "notes": ["A carrier's mass is the harmonic mean over directions.", "The distance to the next band is the least at one k-point, among the states within 0.1 eV of the edge.", "Spin–orbit coupling on its heavy atoms can change the masses markedly.", "r²SCAN puts lutetium's filled 4f level too high, so it may form the valence top here or mix into it, where a real crystal's doesn't.", "Values are capped at 50 mₑ. A heavier mass is only rough, and the interpolation's noise can make it far too light.", "The remaining notes are on the crystal's structure and ground state.", "r²SCAN puts Lu's filled 4f levels above fluorine's 2p band, so a fluoride's gap can be too narrow in r²SCAN. In our tests two Lu fluorides' gaps lay 1.2 to 1.3 eV under those with Y in place of Lu, against 0.2 to 0.3 in HSE06.", "The gap of a halide in r²SCAN is typically 25 to 35% too narrow, by our tests."], "values": {"electron_mass_mₑ": 0.48, "electron_masses_by_direction_mₑ": {"in the ab plane": 0.47, "along c": 0.49}, "electron_density_of_states_mass_mₑ": 0.47, "effective_density_of_conduction_states_at_300_K_per_cm3": 8.2e+18, "conduction_bottom_at": "Γ", "distance_to_the_next_conduction_band_eV": 1.11, "hole_mass_mₑ": "over 50", "hole_masses_by_direction_mₑ": {"in the ab plane": "over 50", "along c": "over 50"}, "hole_density_of_states_mass_mₑ": "over 50", "valence_top_at": "Γ", "distance_to_the_next_valence_band_eV": 0.0}, "structure": {"cell": {"a": 6.608, "c": 9.403}, "sites": [["Cs", "4d", 0, 0.5, 0.25], ["K", "2a", 0, 0, 0], ["Lu", "2b", 0, 0, 0.5], ["F", "4e", 0, 0, 0.2734], ["F", "8h", 0.2482, 0.2988, 0]], "relaxed_in": "r²SCAN", "starting_structure": "a calculated one from the Alexandria database"}, "ground_state": {"method": "r²SCAN", "program": "dft", "energy_above_hull_meV_per_atom": 0, "magnetic_order": "none"}, "notes_on_the_results": {"notes": ["Holes, whose edge lies at Γ: 71 mₑ in the ab plane and 74 along c, with a harmonic mean of 72. Their density-of-states mass, with all bands and valleys, is 55 mₑ. Three bands meet at the edge, to within 5 meV."]}, "run_times": {"this_property": ["r²SCAN single point with band energies, 4 runs (10 atoms, 4×4×4 k-mesh): from 9 s (bands at 21 k-points) to 19 s (bands at 73 k-points) on 4 vCPUs (Intel Xeon), summing to 59 s.", "r²SCAN single point with band energies, 2 runs (10 atoms, 4×4×4 k-mesh, bands at 320 k-points): 12 to 17 s each on 16 vCPUs (Intel Xeon).", "BoltzTraP2, band interpolation and Boltzmann transport (10 atoms, 8 bands, 183 irreducible k-points): 11 s on 4 vCPUs (Intel Xeon).", "Together these used 12 vCPU-minutes."]}}